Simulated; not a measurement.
{"formula": "BaZnBe2(BO3)2F2", "space_group": "P-3", "property": "shifts of the vibrations at Γ with pressure", "method": {"name": "harmonic modes at Γ, from force constants by perturbation theory in r²SCAN, in cells with 2% less and more volume, with the shape and atoms relaxed", "program": "The DFT code, with our own scripts for the modes and their slopes", "known_error": "In our tests on 14 insulators without moments, half of 62 measured slopes, all under 10 cm⁻¹ per GPa, were met within 0.4, and nine in ten within 1.1."}, "notes": ["A Grüneisen parameter is −d ln ν/d ln V, and a slope is that times the frequency over the bulk modulus, both at zero pressure and 0 K.", "In our tests, two codes' Grüneisen parameters differed by up to 0.15 for lines above 170 cm⁻¹, and mostly by up to 0.4 for those from 90 to 150, and none under 90 was compared. For a line near 90 cm⁻¹ that pressure softens fast, they were −5.9 and −4.4.", "Polar modes are taken at their transverse frequencies.", "The remaining notes are on the crystal's structure and ground state.", "The gap in r²SCAN is typically 20 to 30% too narrow, by our tests."], "values": {"highest_mode_slope_cm-1_per_GPa": 4.5, "highest_mode_gruneisen_parameter": 0.32, "least_gruneisen_parameter_of_modes_from_50_cm-1": -0.09, "modes": [{"frequency_cm-1": 99, "symmetry": "Eu", "allowed_in": "infrared", "gruneisen_parameter": 2.5, "slope_cm-1_per_GPa": 2.8, "kinetic_energy_and_motion": "Ba 48%, Zn 24%, O 20%"}, {"frequency_cm-1": 109, "symmetry": "Au", "allowed_in": "infrared", "gruneisen_parameter": 5.5, "slope_cm-1_per_GPa": 6.7, "kinetic_energy_and_motion": "Ba 59%, O 27%"}, {"frequency_cm-1": 150, "symmetry": "Eg", "allowed_in": "Raman", "gruneisen_parameter": 2.0, "slope_cm-1_per_GPa": 3.4, "kinetic_energy_and_motion": "O 74%; shifts BO₃ groups"}, {"frequency_cm-1": 183, "symmetry": "Eu", "allowed_in": "infrared", "gruneisen_parameter": 1.49, "slope_cm-1_per_GPa": 3.0, "kinetic_energy_and_motion": "O 48%, Zn 30%"}, {"frequency_cm-1": 207, "symmetry": "Eu", "allowed_in": "infrared", "gruneisen_parameter": 2.21, "slope_cm-1_per_GPa": 5.1, "kinetic_energy_and_motion": "F 39%, Zn 27%, O 19%"}, {"frequency_cm-1": 215, "symmetry": "Au", "allowed_in": "infrared", "gruneisen_parameter": 1.06, "slope_cm-1_per_GPa": 2.5, "kinetic_energy_and_motion": "Zn 79%"}, {"frequency_cm-1": 233, "symmetry": "Ag", "allowed_in": "Raman", "gruneisen_parameter": 1.34, "slope_cm-1_per_GPa": 3.5, "kinetic_energy_and_motion": "O 42%, F 34%"}, {"frequency_cm-1": 236, "symmetry": "Eg", "allowed_in": "Raman", "gruneisen_parameter": 2.09, "slope_cm-1_per_GPa": 5.5, "kinetic_energy_and_motion": "F 51%, O 48%"}, {"frequency_cm-1": 335, "symmetry": "Eu", "allowed_in": "infrared", "gruneisen_parameter": 0.91, "slope_cm-1_per_GPa": 3.4, "kinetic_energy_and_motion": "O 61%, F 33%"}, {"frequency_cm-1": 365, "symmetry": "Eg", "allowed_in": "Raman", "gruneisen_parameter": 1.12, "slope_cm-1_per_GPa": 4.5, "kinetic_energy_and_motion": "O 52%, F 46%"}, {"frequency_cm-1": 372, "symmetry": "Au", "allowed_in": "infrared", "gruneisen_parameter": 0.45, "slope_cm-1_per_GPa": 1.8, "kinetic_energy_and_motion": "O 49%, F 44%"}, {"frequency_cm-1": 374, "symmetry": "Ag", "allowed_in": "Raman", "gruneisen_parameter": 0.55, "slope_cm-1_per_GPa": 2.3, "kinetic_energy_and_motion": "O 50%, F 41%"}, {"frequency_cm-1": 497, "symmetry": "Au", "allowed_in": "infrared", "gruneisen_parameter": 0.73, "slope_cm-1_per_GPa": 4.0, "kinetic_energy_and_motion": "O 65%, F 23%; turns BO₃ groups"}, {"frequency_cm-1": 515, "symmetry": "Ag", "allowed_in": "Raman", "gruneisen_parameter": 0.68, "slope_cm-1_per_GPa": 3.9, "kinetic_energy_and_motion": "O 77%, F 16%; turns BO₃ groups"}, {"frequency_cm-1": 649, "symmetry": "Eg", "allowed_in": "Raman", "gruneisen_parameter": 0.25, "slope_cm-1_per_GPa": 1.8, "kinetic_energy_and_motion": "O 69%, Be 23%; bends BO₃ groups"}, {"frequency_cm-1": 651, "symmetry": "Eu", "allowed_in": "infrared", "gruneisen_parameter": 0.25, "slope_cm-1_per_GPa": 1.8, "kinetic_energy_and_motion": "O 66%, Be 26%; bends BO₃ groups"}, {"frequency_cm-1": 654, "symmetry": "Au", "allowed_in": "infrared", "gruneisen_parameter": 0.81, "slope_cm-1_per_GPa": 5.9, "kinetic_energy_and_motion": "Be 86%; stretches Be–F"}, {"frequency_cm-1": 661, "symmetry": "Ag", "allowed_in": "Raman", "gruneisen_parameter": 0.24, "slope_cm-1_per_GPa": 1.7, "kinetic_energy_and_motion": "Be 50%, B 39%; stretches Be–F"}, {"frequency_cm-1": 737, "symmetry": "Au", "allowed_in": "infrared", "gruneisen_parameter": -0.09, "slope_cm-1_per_GPa": -0.7, "kinetic_energy_and_motion": "B 74%, O 22%; bends BO₃ groups"}, {"frequency_cm-1": 796, "symmetry": "Eu", "allowed_in": "infrared", "gruneisen_parameter": 0.59, "slope_cm-1_per_GPa": 5.2, "kinetic_energy_and_motion": "Be 63%, O 35%; stretches Be–O"}, {"frequency_cm-1": 796, "symmetry": "Eg", "allowed_in": "Raman", "gruneisen_parameter": 0.59, "slope_cm-1_per_GPa": 5.2, "kinetic_energy_and_motion": "Be 65%, O 32%; stretches Be–O"}, {"frequency_cm-1": 804, "symmetry": "Ag", "allowed_in": "Raman", "gruneisen_parameter": 0.35, "slope_cm-1_per_GPa": 3.1, "kinetic_energy_and_motion": "B 35%, Be 33%, O 29%; bends BO₃ groups"}, {"frequency_cm-1": 967, "symmetry": "Ag", "allowed_in": "Raman", "gruneisen_parameter": 0.26, "slope_cm-1_per_GPa": 2.8, "kinetic_energy_and_motion": "O 98%; stretches B–O symmetrically"}, {"frequency_cm-1": 969, "symmetry": "Au", "allowed_in": "infrared", "gruneisen_parameter": 0.27, "slope_cm-1_per_GPa": 2.9, "kinetic_energy_and_motion": "O 99%; stretches B–O symmetrically"}, {"frequency_cm-1": 1250, "symmetry": "Eu", "allowed_in": "infrared", "gruneisen_parameter": 0.32, "slope_cm-1_per_GPa": 4.4, "kinetic_energy_and_motion": "B 74%, O 26%; stretches B–O antisymmetrically"}, {"frequency_cm-1": 1254, "symmetry": "Eg", "allowed_in": "Raman", "gruneisen_parameter": 0.32, "slope_cm-1_per_GPa": 4.5, "kinetic_energy_and_motion": "B 75%, O 25%; stretches B–O antisymmetrically"}], "bulk_modulus_GPa": 90, "percent_change_of_axes_for_1_percent_of_volume": {"a": 0.12, "c": 0.76}}, "structure": {"cell": {"a": 4.598, "c": 7.686}, "sites": [["Ba", "1a", 0, 0, 0], ["Zn", "1b", 0, 0, 0.5], ["Be", "2d", "1/3", "2/3", 0.2758], ["B", "2d", "1/3", "2/3", 0.6715], ["O", "6g", 0.0263, 0.375, 0.6719], ["F", "2d", "1/3", "2/3", 0.0652]], "relaxed_in": "r²SCAN", "starting_structure": "a calculated one from the Open Quantum Materials Database"}, "ground_state": {"method": "r²SCAN", "program": "dft", "energy_above_hull_meV_per_atom": 0, "magnetic_order": "none"}, "notes_on_the_results": {"notes": ["A separate calculation of its harmonic spectrum, by frozen waves, found no imaginary mode at its own wavevectors."]}, "run_times": {"this_property": ["r²SCAN relaxation in a fixed cell, 5 runs (14 atoms, 320 k-points): from 9 s (3 steps) to 18 s (5 steps) on 16 vCPUs (AMD EPYC), summing to 64 s.", "r²SCAN DFPT Γ-point phonons with their ground state, 3 runs (14 atoms, 75 k-points): 7 to 18 s each on 16 vCPUs, summing to 32 s.", "Together these used 26 vCPU-minutes."]}}